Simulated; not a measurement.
{"formula": "FeIrAl2", "space_group": "Fm-3m", "property": "magnetic ground state among collinear orders", "method": {"name": "r²SCAN", "program": "dft", "known_error": "On metals of V to Ni other than oxides and halides in our tests, it told rightly whether a magnet has a net moment or is an antiferromagnet in 82 of 96, made strong magnets' net moments 14% too large on average, and gave moments to 13 of 22 that have no magnetic order. Its competing phases and elements may have used any of our builds. Put on one zero, their energies agreed within 0.13 meV per atom in nine of ten, but about one magnetic run in fifty ended in another state."}, "notes": ["The moments are spins alone, and a site's is that within a sphere whose radius is about 0.4 of its atom's shortest bond.", "The values with spin–orbit coupling rest on a further run, with no atom moved and the spins started along c. All the others leave it out.", "r²SCAN puts the magnetic metals Cr, Fe and Co too low in energy beside many of their compounds, so one that has been made can seem unstable, most of all where that element is among its competing phases.", "Plain r²SCAN's moments in the antiferromagnetic metals that we tested were about right where the measured ones are large, but 1 to 2 μB too high where those are about 2 μB or less. Plain r²SCAN also gives moments, small or large, to many metals that have no magnetic order."], "caution": "Some of these results are doubtful; see the notes after them.", "structure": {"cell": {"a": 5.88}, "sites": [["Fe", "4a", 0, 0, 0], ["Ir", "4b", 0.5, 0.5, 0.5], ["Al", "8c", 0.25, 0.25, 0.25]], "relaxed_in": "r²SCAN", "starting_structure": "a calculated one from the Open Quantum Materials Database"}, "values": {"magnetic_order": "antiferromagnetic", "kind_of_order_is_decided_in_this_method": true, "net_moment_μB_per_formula_unit": 0.0, "site_moments_μB": {"Fe": [1.21, -1.21]}, "with_spin_orbit": {"sizes_of_spin_moments_μB": {"Fe": 1.19}}, "without_it_on_the_same_k_points": {"sizes_of_spin_moments_μB": {"Fe": 1.21}}, "list_of_orders": [{"order": "the ground state's order (spins opposed in half of the Fe–Fe pairs at 4.14 Å)", "energy_meV_per_magnetic_atom": -51}, {"order": "parallel spins (0.2 μB on Fe)", "energy_meV_per_magnetic_atom": 0}, {"order": "no moments", "energy_meV_per_magnetic_atom": 5.4}]}, "ground_state": {"method": "r²SCAN", "program": "dft", "energy_above_hull_meV_per_atom": 40}, "notes_on_the_results": {"notes": ["By their coarse meshes of k-points, the list's energies can be several meV off.", "Spins are opposed in half of the Fe–Fe pairs at 4.16 Å and in all at 5.88 Å. The spins form alternating (111) layers, 3.4 Å apart.", "This is the lowest state found from nine collinear starts. The list's distances and energies, per Fe, are from rougher runs with fewer k-points, on the structure relaxed from parallel spins. With the two compared states relaxed and with the full k-points, this state lies 55 meV per Fe below parallel spins."]}}